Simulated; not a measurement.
{"material": "amorphous Si₇₃Al₂₇ oxide", "family": "silicate glasses and oxynitrides", "design": {"base": "Si", "second": "Al", "second_percent": 27, "third": null, "third_percent": 0, "fourth": null, "fourth_percent": 0, "nitrogen": 0}, "nominal_atomic_percent": {"Al": 9.42, "O": 65.1, "Si": 25.48}, "method": "One cell of this glass, which learned potentials quenched from the melt and DFT then relaxed. One cell's values scatter about the glass's. Springs kept the hot anions from pairing. So fast a quench leaves more disorder than a real glass has, and the composition may really crystallise or unmix. VASP then calculated the cells in r²SCAN+rVV10 at one k-point, without spin. A cell counts as relaxed if no force is over 0.15 eV/Å. A learned potential proposes how the ions follow a strain or a field, and directions in which it slides are pinned. That can leave one cell's modulus a fifth too high. The moduli are Voigt's averages, an upper bound. Neighbours are counted within 1.32 times the cation's usual distance to its three nearest anions, and their means are over the cations. The mean bond length averages each kind of bond's median. The formation energy is from the elements' crystals and molecules, whose runs had their own cutoff and k-meshes, with no correction. The electrons' responses are plain r²SCAN's. The spectrum is of independent electrons on a finer mesh, with the empty bands raised by HSE06's shift. Tauc's line is fitted where α is 30,000 to 200,000 per cm, and no gap is given where it ends well below the cells' lowest transitions. The index is at 633 nm, from ε∞ in a finite field, with that spectrum's dispersion.", "check_against_measurements": {"summary": "Against measurements on dense films and bulk glasses of oxides and oxynitrides, this method's mean error, and its root-mean-square error in a change, were: density 1% low and 5% (45 cases); Young's modulus 18% low and 21% (29 cases); index 1% high and 3% (34 cases); dielectric constant κ 3% low and 37% (76 cases); Tauc gap 13% low and 23% (31 cases, and 1 with no value). Over amorphous materials of all sorts, they were 1% high and 2% for 50 bond lengths, and 1% high and 13% for 53 coordination numbers. No formation energy or thermal conductivity was compared.", "properties": {"density": {"bar": "met", "least_change_taken_as_resolved": "12%"}, "Young's modulus": {"bar": "missed, with an error in a change of 21% (23% among films), against a bar of 11% and 64% for predicting no change", "least_change_taken_as_resolved": "26%"}, "refractive index": {"bar": "missed, with an error in a change of 4.1% among films, against a bar of 3.5% and 19% for predicting no change", "least_change_taken_as_resolved": "7%"}, "dielectric constant κ": {"bar": "missed, with an error in a change of 37% (45% among films), against a bar of 15% and 90% for predicting no change", "least_change_taken_as_resolved": "57%"}, "Tauc gap": {"bar": "missed, with an error in a change of 23%, against a bar of 9% and 39% for predicting no change", "least_change_taken_as_resolved": "26%"}, "mean bond length": {"bar": "missed, with an error in a change of 2.7% among films, against a bar of 2% and 22% for predicting no change", "least_change_taken_as_resolved": "4%"}, "mean coordination number": {"bar": "missed, with an error in a change of 13% (15% among films), against a bar of 10% and 69% for predicting no change", "least_change_taken_as_resolved": "17%"}}}, "atoms_in_the_cell": {"Al": 10, "O": 65, "Si": 25}, "density_g_per_cm3": 2.297, "youngs_modulus_gpa": 68.323, "mean_coordination": 4.086, "mean_bond_length_angstrom": 1.67, "formation_energy_ev_per_atom": -3.01, "bulk_modulus_gpa": 47.332, "shear_modulus_gpa": 27.125, "failures": [], "structure_from_the_learned_potential": {"cubic_cell_side_angstrom": 11.317, "positions_angstrom": {"Al": [[6.131, 6.205, 7.522], [6.563, 1.154, 9.495], [0.423, 5.335, 0.636], [9.97, 4.379, 10.036], [4.965, 5.101, 2.118], [10.619, 1.224, 5.222], [6.439, 6.02, 0.323], [3.369, 2.262, 7.511], [8.78, 5.351, 7.726], [0.261, 3.625, 3.453]], "O": [[2.992, 1.386, 3.407], [9.691, 0.862, 3.457], [3.147, 2.502, 5.823], [1.984, 9.368, 0.274], [2.083, 3.848, 3.869], [1.098, 6.847, 0.296], [9.668, 3.82, 8.286], [4.635, 9.166, 0.598], [3.65, 10.592, 9.949], [7.529, 2.147, 8.07], [0.754, 5.093, 2.358], [4.113, 9.443, 7.551], [9.901, 1.487, 9.225], [10.032, 5.041, 0.58], [3.103, 3.48, 10.738], [8.755, 3.008, 2.06], [2.982, 8.811, 5.161], [9.006, 8.583, 9.705], [7.55, 5.224, 1.362], [9.345, 5.975, 9.36], [9.795, 9.471, 3.487], [5.834, 5.931, 5.852], [4.398, 2.509, 1.482], [3.336, 0.578, 7.729], [3.378, 0.092, 1.146], [9.839, 1.048, 0.681], [7.495, 10.732, 4.353], [0.874, 8.468, 3.48], [11.132, 10.982, 5.603], [5.398, 0.437, 2.825], [5.861, 9.134, 2.915], [0.533, 4.246, 10.403], [0.353, 8.431, 9.686], [9.498, 5.78, 6.266], [0.691, 2.134, 4.66], [2.739, 7.263, 7.256], [10.343, 9.865, 7.882], [2.908, 7.733, 9.863], [5.545, 2.231, 10.421], [3.284, 5.288, 1.952], [5.291, 4.61, 0.37], [5.466, 4.532, 3.62], [8.571, 3.531, 10.752], [10.359, 10.585, 10.421], [2.005, 2.898, 8.426], [7.075, 4.663, 7.903], [10.263, 4.241, 4.308], [7.846, 0.436, 10.375], [6.689, 3.405, 5.703], [5.771, 11.259, 8.593], [7.872, 5.333, 4.261], [7.659, 7.044, 7.919], [2.288, 6.428, 4.19], [10.026, 6.848, 3.87], [3.409, 8.201, 2.673], [7.852, 10.753, 2.034], [0.01, 2.521, 2.159], [4.842, 6.403, 8.615], [1.492, 9.603, 7.14], [5.465, 6.838, 1.617], [4.999, 2.939, 7.782], [7.072, 7.02, 10.469], [2.41, 5.38, 9.019], [9.652, 1.862, 6.491], [10.863, 8.439, 5.739]], "Si": [[8.649, 4.171, 0.925], [2.378, 8.032, 3.898], [8.245, 7.233, 9.432], [9.25, 2.258, 7.972], [2.215, 5.282, 3.084], [6.465, 3.246, 7.3], [1.562, 8.071, 10.705], [6.504, 10.609, 3.011], [2.016, 3.945, 9.605], [4.245, 10.82, 8.443], [3.272, 6.686, 8.677], [9.42, 5.552, 4.691], [2.846, 8.806, 6.784], [10.388, 9.356, 9.409], [3.402, 10.141, 0.127], [9.414, 0.571, 10.512], [4.839, 8.329, 1.953], [2.333, 2.33, 4.528], [9.897, 1.859, 2.031], [6.452, 4.822, 4.849], [4.591, 3.142, 11.289], [11.3, 9.749, 6.594], [8.821, 10.716, 3.363], [4.042, 1.098, 2.206], [10.708, 8.281, 4.142]]}}, "structure_relaxed_by_dft": {"cubic_cell_side_angstrom": 11.329, "positions_angstrom": {"Al": [[6.141, 6.22, 7.523], [6.569, 1.165, 9.493], [0.418, 5.346, 0.641], [9.98, 4.388, 10.054], [4.976, 5.101, 2.118], [10.618, 1.239, 5.218], [6.447, 6.035, 0.33], [3.366, 2.271, 7.525], [8.783, 5.359, 7.744], [0.27, 3.621, 3.448]], "O": [[3.009, 1.396, 3.407], [9.706, 0.865, 3.455], [3.137, 2.506, 5.837], [2.0, 9.38, 0.284], [2.086, 3.845, 3.871], [1.095, 6.854, 0.295], [9.664, 3.826, 8.306], [4.65, 9.168, 0.607], [3.674, 10.595, 9.965], [7.53, 2.156, 8.08], [0.761, 5.089, 2.356], [4.105, 9.465, 7.555], [9.901, 1.483, 9.229], [10.043, 5.041, 0.584], [3.106, 3.486, 10.762], [8.762, 3.013, 2.071], [2.979, 8.811, 5.171], [9.033, 8.582, 9.721], [7.555, 5.232, 1.365], [9.349, 5.978, 9.377], [9.812, 9.477, 3.488], [5.864, 5.931, 5.852], [4.425, 2.514, 1.482], [3.33, 0.591, 7.763], [3.402, 0.094, 1.148], [9.829, 1.056, 0.678], [7.518, 10.753, 4.366], [0.878, 8.462, 3.482], [11.105, 11.005, 5.612], [5.415, 0.436, 2.833], [5.876, 9.142, 2.931], [0.534, 4.256, 10.42], [0.367, 8.457, 9.7], [9.496, 5.767, 6.274], [0.692, 2.124, 4.649], [2.711, 7.284, 7.279], [10.347, 9.874, 7.895], [2.916, 7.74, 9.883], [5.546, 2.24, 10.415], [3.294, 5.282, 1.952], [5.3, 4.623, 0.363], [5.475, 4.526, 3.621], [8.58, 3.536, 10.768], [10.364, 10.602, 10.433], [2.009, 2.908, 8.443], [7.074, 4.671, 7.912], [10.294, 4.241, 4.315], [7.842, 0.436, 10.379], [6.706, 3.405, 5.711], [5.777, 11.288, 8.577], [7.895, 5.315, 4.25], [7.672, 7.046, 7.93], [2.297, 6.423, 4.193], [10.039, 6.851, 3.884], [3.422, 8.207, 2.684], [7.867, 10.752, 2.036], [0.006, 2.528, 2.147], [4.839, 6.417, 8.601], [1.486, 9.639, 7.134], [5.47, 6.84, 1.627], [4.994, 2.953, 7.783], [7.072, 7.027, 10.478], [2.419, 5.386, 9.042], [9.658, 1.884, 6.492], [10.879, 8.454, 5.744]], "Si": [[8.656, 4.177, 0.932], [2.384, 8.03, 3.903], [8.253, 7.243, 9.448], [9.254, 2.265, 7.98], [2.224, 5.278, 3.083], [6.467, 3.252, 7.306], [1.569, 8.086, 10.726], [6.522, 10.62, 3.026], [2.02, 3.952, 9.628], [4.249, 10.837, 8.455], [3.268, 6.698, 8.689], [9.437, 5.547, 4.695], [2.835, 8.825, 6.794], [10.407, 9.371, 9.423], [3.422, 10.151, 0.134], [9.412, 0.571, 10.522], [4.854, 8.336, 1.966], [2.336, 2.329, 4.532], [9.905, 1.862, 2.029], [6.471, 4.818, 4.844], [4.602, 3.151, 11.301], [11.3, 9.773, 6.6], [8.84, 10.727, 3.368], [4.062, 1.103, 2.21], [10.723, 8.286, 4.145]]}}, "run_times": ["melt and quench on the learned potential PET-MAD-S 1.6 (with VASP's single points, to correct its pressure) (103 atoms): 8,175 s on 4 vCPUs (AMD EPYC).", "r²SCAN+rVV10 relaxation in VASP, 6 runs (98 to 103 atoms): 189 to 443 s each on 16 vCPUs (AMD EPYC, Intel Xeon).", "r²SCAN response to a field in VASP, 4 runs (98 to 103 atoms): 607 to 1,367 s each on 16 vCPUs (AMD EPYC, Intel Xeon).", "r²SCAN+rVV10 force constants in VASP, 4 runs (98 to 103 atoms): 367 to 532 s each on 16 vCPUs (AMD EPYC, Intel Xeon).", "r²SCAN+rVV10 elastic constants in VASP, 6 runs (98 to 103 atoms): 627 to 1,026 s each on 16 vCPUs (AMD EPYC, Intel Xeon).", "HSE06 levels in VASP, 4 runs (98 to 103 atoms): 103 to 139 s each on 16 vCPUs (AMD EPYC, Intel Xeon).", "r²SCAN optical spectrum in VASP, 4 runs (98 to 103 atoms): 355 to 432 s each on 16 vCPUs (Intel Xeon).", "melt and quench on the learned potential PET-MAD-S 1.6, 5 runs (98 to 103 atoms): 3,078 to 7,150 s each on 4 vCPUs (AMD EPYC, Intel Xeon).", "r²SCAN response to a field in VASP (again, by damped steps, as the Born charges had missed their sum rule), 3 runs (98 to 103 atoms): 985 to 2,773 s each on 16 vCPUs (AMD EPYC, Intel Xeon)."]}